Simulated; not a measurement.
{"formula": "MnRh2S4", "space_group": "Fd-3m", "property": "lattice thermal conductivity", "of": {"temperature_K": 300}, "method": {"name": "the phonons' Boltzmann equation with three-phonon, four-phonon and isotope scattering but none by spins, and wave-like tunnelling between branches, on forces from r²SCAN", "program": "The DFT code, phono3py 4.13 and FourPhonon 1.3, with our own scripts for the force constants", "known_error": "In our test of r²SCAN near 300 K on 44 crystals that are bonded in three dimensions, it lay typically 13% above single crystals' measured values and 50% above polycrystals', and one in ten was off by a factor of 2. None of those was a metal or a magnet, or held hydrogen."}, "notes": ["The conductivity is a mean over directions, for the perfect lattice as it is at 0 K, whether or not that survives to this temperature.", "The force constants were fitted to the forces in 44 randomly displaced supercells, with Born charges found by perturbation theory with PBEsol+U, on the crystal as relaxed in that, with a U of 3.9 eV on Mn.", "The forces are those of the antiferromagnetic state that was calculated, at 0 K. Heat that the spins carry is left out, and so is their scattering of phonons. That scattering would lower the lattice's part, above all where the spins are disordered. In our test at 300 K, MnF₂, MnO and MnTe, and NiO and Fe₂O₃ with a U, came out at 0.7 to 1.4 times their measured conductivities, but Cr₂O₃ at 3.4 times.", "The strongest bonds set the cubic forces' share, which says little of a loosely held atom.", "The carriers' medians are weighted by the heat that each mode carries, and that of the free path needn't be the product of the other two. These medians follow whichever modes still carry the heat, so more scattering can raise them.", "Branches are counted from the lowest at each wavevector.", "The phonons' mesh has 729 wavevectors, and a listed mode's share of the heat is that of all its equivalent wavevectors together. The modes nearest Γ also stand for the longer waves that the mesh misses, so their shares, and those of the lowest frequencies, depend on the mesh.", "Tunnelling between branches is in the conductivity, and is left out of the shares of the heat and of the medians.", "The grains' walls are taken to scatter every phonon.", "The crystal is taken as perfectly ordered, and any mixing of its elements on one kind of site, as in a solid solution, would usually lower the conductivity, and greatly if their masses differ widely.", "The heat capacity and the diffusivity too are the vibrations' alone.", "Wavevectors q are in the reciprocal axes of the conventional cell.", "The remaining notes are on the crystal's structure and ground state.", "r²SCAN can choose the wrong magnetic order, or give one to a crystal that really has none."], "caution": "The crystal's structure or ground state is in some doubt; see the notes after the results.", "values": {"conductivity_W_per_m_K": 29, "isotopically_pure_conductivity_W_per_m_K": 29, "conductivity_in_100_nm_grains_W_per_m_K": 9.9, "frequency_below_which_heat_is_carried_in_100_nm_grains_cm-1": {"50%": 84, "90%": 165}, "percent_of_heat_by_the_lowest_three_branches_in_100_nm_grains": 70, "lattice_thermal_diffusivity_mm2_per_s": 14, "isochoric_heat_capacity_MJ_per_m3_K": 2.03, "heat_carriers": {"median_free_path_nm": 190, "median_speed_km_per_s": 2.9, "median_lifetime_ps": 60, "percent_of_heat_capacity_that_carries_half_the_heat": 1.2}, "frequency_below_which_heat_is_carried_cm-1": {"50%": 61, "90%": 117}, "percent_of_heat_by_frequency_cm-1": {"0 to 20": 10, "20 to 40": 26, "40 to 60": 12, "60 to 80": 25, "80 to 100": 12, "100 to 120": 5, "120 to 140": 5, "140 to 160": 1, "over 160": 4}, "percent_of_heat_by_branch": {"1": 29, "2": 34, "3": 25, "4": 2, "5": 2, "6": 2, "7 to 42": 6}, "modes_that_carry_the_most_heat": [{"branch": 3, "at": "q = (1/9, 1/9, 1/9)", "equivalent_wavevectors": 8, "frequency_cm-1": 36, "speed_km_per_s": 5.6, "lifetime_ps": 180, "percent_of_heat": 6.2}, {"branch": 1, "at": "q = (1/9, 1/9, 1/9)", "equivalent_wavevectors": 8, "frequency_cm-1": 18, "speed_km_per_s": 2.8, "lifetime_ps": 600, "percent_of_heat": 5.2}, {"branch": 2, "at": "q = (1/9, 1/9, 1/9)", "equivalent_wavevectors": 8, "frequency_cm-1": 18, "speed_km_per_s": 2.8, "lifetime_ps": 600, "percent_of_heat": 5.2}, {"branch": 3, "at": "q = (1/3, 1/9, 1/9)", "equivalent_wavevectors": 24, "frequency_cm-1": 66, "speed_km_per_s": 5.1, "lifetime_ps": 53, "percent_of_heat": 3.4}, {"branch": 2, "at": "q = (2/9, 0, 0)", "equivalent_wavevectors": 6, "frequency_cm-1": 22, "speed_km_per_s": 3.0, "lifetime_ps": 440, "percent_of_heat": 3.1}, {"branch": 1, "at": "q = (2/9, 0, 0)", "equivalent_wavevectors": 6, "frequency_cm-1": 22, "speed_km_per_s": 3.0, "lifetime_ps": 440, "percent_of_heat": 3.1}, {"branch": 3, "at": "q = (2/9, 0, 0)", "equivalent_wavevectors": 6, "frequency_cm-1": 40, "speed_km_per_s": 5.3, "lifetime_ps": 130, "percent_of_heat": 3.0}, {"branch": 2, "at": "q = (1/3, 1/9, 1/9)", "equivalent_wavevectors": 24, "frequency_cm-1": 36, "speed_km_per_s": 2.9, "lifetime_ps": 130, "percent_of_heat": 2.6}], "heat_capacity_weighted_anharmonic_linewidth_percent_of_frequency": 0.53, "cubic_forces_at_classical_thermal_displacements_percent_of_harmonic": 15, "four_phonon_percent_of_heat_carrying_phonons_scattering": 4, "tunnelling_percent_of_conductivity": 1}, "structure": {"origin_choice": 2, "cell": {"a": 10.012}, "sites": [["Mn", "8a", 0.125, 0.125, 0.125], ["Rh", "16d", 0.5, 0.5, 0.5], ["S", "32e", 0.2631, 0.2631, 0.2631]], "relaxed_in": "r²SCAN", "starting_structure": "a calculated one from the Alexandria database"}, "ground_state": {"method": "r²SCAN", "program": "dft", "energy_above_hull_meV_per_atom": 0, "magnetic_order": "antiferromagnetic"}, "notes_on_the_results": {"notes": ["The conductivity would be 4% higher without four-phonon scattering, and unchanged in the relaxation-time approximation.", "Our own correction for the longest sound waves, which phono3py's mesh samples poorly, gives 13% of the conductivity.", "By the fitted force constants, the lowest optical mode at Γ is 129 cm⁻¹, with 73% of its kinetic energy on Rh and 27% on S; and the lowest mode of the waves that double the cell, at L, is 67 cm⁻¹, moving the atoms mostly across the wavevector, with 55% of its kinetic energy on Rh, 34% on S and 11% on Mn. A mode can be low because its atoms are heavy, so these shares needn't show which atom is held most loosely.", "A separate calculation of its harmonic spectrum, by frozen waves, found no imaginary mode at its own wavevectors.", "The remaining notes are on the crystal's structure and ground state.", "Without a U, the gap in r²SCAN of a compound with moments on an open d shell can be several times too narrow."]}, "run_times": {"this_property": ["Drawing of randomly displaced supercells: 1 s on 4 vCPUs (AMD EPYC).", "r²SCAN single point, 48 runs (spin-polarised): from 12 s (42 atoms, 9 k-points) to 56 s (70 atoms, 9 k-points) on 16 vCPUs (AMD EPYC), summing to 26 min.", "PBEsol+U single point, 2 runs (14 atoms, spin-polarised): 12 s (4×4×4 k-mesh) and 14 s (6×6×6 k-mesh) on 4 vCPUs (AMD EPYC).", "PBEsol+U relaxation (14 atoms, 4×4×4 k-mesh, spin-polarised, 5 steps): 17 s on 4 vCPUs (AMD EPYC).", "PBEsol+U single point with band energies, 2 runs (14 atoms, 6×6×6 k-mesh, spin-polarised): 17 s (bands at 6 k-points) and 31 s (bands at 30 k-points) on 4 vCPUs (AMD EPYC).", "PBEsol+U DFPT permittivity and Born charges with their ground state (14 atoms, 6×6×6 k-mesh, further k-points of its own for the field's response, spin-polarised): 44 s on 16 vCPUs (AMD EPYC).", "phono3py and FourPhonon, phonon Boltzmann transport with three-phonon scattering and randomly sampled four-phonon processes, after a fit of force constants to given forces (14 atoms, 729 three-phonon q-points): 2.8 min on 16 vCPUs (Intel Xeon).", "Together these used 8.0 vCPU-hours."]}}